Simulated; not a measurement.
{"formula": "LaCu2ZnAl", "space_group": "I-4m2", "property": "plasma frequency and Fermi velocity", "method": {"name": "r²SCAN", "program": "The DFT code and BoltzTraP2 26.3.1", "known_error": "In our tests on 28 metals, its plasma frequencies missed the measured ones by 13% in the median and were mostly too high, most of all in the magnets Fe and FeSn, at 1.7 and 2.6 times the measured."}, "notes": ["BoltzTraP2 interpolated the bands from 210 irreducible k-points. The sums over the Fermi surface are at 300 K, without spin–orbit coupling. The plasma frequency is Drude's, unscreened. All electrons are taken to have one mean free path λ, which isn't calculated. Correlations that make electrons heavier are left out."], "values": {"plasma_frequency_eV": 4.96, "rms_fermi_velocity_1e5_m_per_s": 4.52, "resistivity_times_mean_free_path_1e-16_ohm_m2": 10.0, "lowest_plasma_frequency_eV": 4.11, "highest_plasma_frequency_eV": 5.34, "resistivity_times_mean_free_path_along_best_axis_1e-16_ohm_m2": 8.63, "resistivity_times_mean_free_path_along_worst_axis_1e-16_ohm_m2": 14.7}, "structure": {"cell": {"a": 4.161, "c": 10.624}, "sites": [["La", "2a", 0, 0, 0], ["Cu", "4e", 0, 0, 0.3819], ["Zn", "2c", 0, 0.5, 0.25], ["Al", "2d", 0, 0.5, 0.75]], "relaxed_in": "r²SCAN", "starting_structure": "a calculated one from the Alexandria database"}, "ground_state": {"method": "r²SCAN", "program": "dft", "energy_above_hull_meV_per_atom": 59, "magnetic_order": "none"}, "notes_on_the_results": {"notes": ["The plasma frequency is 5.34 eV in the ab plane and 4.11 along c, with a root mean square of 4.96. On their own k-mesh, these sums have 0.85 states per eV and atom at the Fermi level.", "The resistivity times λ is 8.63 × 10⁻¹⁶ Ω m² in the ab plane and 14.7 along c, with a harmonic mean of 10.0."]}, "run_times": {"this_property": ["r²SCAN single point with band energies, 3 runs (5 atoms, 512 k-points): from 14 s (bands at 89 k-points) to 25 s (bands at 320 k-points) on 4 vCPUs (AMD EPYC), summing to 63 s.", "BoltzTraP2, band interpolation and Boltzmann transport, 2 runs (5 atoms, 5 bands): 8 s (89 irreducible k-points) and 10 s (210 irreducible k-points) on 4 vCPUs (AMD EPYC).", "Together these used 5.4 vCPU-minutes."]}}